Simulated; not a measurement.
{"formula": "Hf2ZrCo3", "space_group": "P4/mmm", "property": "magnetic moments under pressure", "method": {"name": "r²SCAN, from cells of slightly less and more volume with the shape and atoms relaxed, at 0 K", "program": "dft", "known_error": "In our tests of r²SCAN on three strongly magnetic metals, the net moment's fall with pressure was within 12% of the measured one in two of them, but three times too small in YFe₂, and in 29 crystals whose d ln m/d ln V was 1 or more, another meta-GGA found no magnetic order in half, and typically differed by a factor of two in the rest."}, "notes": ["The values leave out spin–orbit coupling.", "The remaining notes are on the crystal's structure and ground state.", "r²SCAN puts the magnetic metals Cr, Fe and Co too low in energy beside many of their compounds, so one that has been made can seem unstable, most of all where that element is among its competing phases.", "r²SCAN can give a metal moments that are too large, or that the real one lacks, and can choose the wrong order."], "structure": {"cell": {"a": 3.182, "c": 9.549}, "sites": [["Hf", "2g", 0, 0, 0.3345], ["Zr", "1a", 0, 0, 0], ["Co", "1d", 0.5, 0.5, 0.5], ["Co", "2h", 0.5, 0.5, 0.1711]], "relaxed_in": "r²SCAN", "starting_structure": "a calculated one from the Alexandria database"}, "values": {"log_moment_slope_with_log_volume": 1.6, "hydrostatic_bulk_modulus_GPa": 145}, "ground_state": {"method": "r²SCAN", "program": "dft", "energy_above_hull_meV_per_atom": 1, "magnetic_order": "ferromagnetic"}, "notes_on_the_results": {"notes": ["With 2% less and more volume (steps of 0.02 in ln V), and the shape and atoms relaxed, in the same magnetic order, the pressure changes by +3.03 and −2.78 GPa, which is a bulk modulus of 145 GPa. Each 1% of volume changes a by 0.33% and c by 0.34%.", "The integral of the spin density's size, which is 0.98 μB per atom, changes by −3.19% when squeezed and by +3.22% when stretched, so d ln m/d ln V is 1.60. The net moment changes by −0.001 and +0.003 μB per formula unit."]}, "run_times": {"this_property": ["r²SCAN relaxation in a fixed cell, 5 runs (6 atoms, 968 k-points, spin-polarised): from 8 s to 15 s (both of those: 1 step) on 16 vCPUs, summing to 62 s."]}}